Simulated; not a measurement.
{"formula": "ZrTiMn2", "space_group": "P4/mmm", "property": "relaxed structure and formation energy", "method": {"name": "r²SCAN", "program": "dft", "known_error": "On magnetic metals in our tests, it missed measured formation enthalpies by 0.08 eV per atom and volumes by 2% on average. Its competing phases and elements may have used any of our builds. Put on one zero, their energies agreed within 0.13 meV per atom in nine of ten, but about one magnetic run in fifty ended in another state."}, "notes": ["A learned potential took the relaxation's first steps, and DFT finished it. No distortion of lower symmetry was looked for, except any that an order of spins or orbitals brings, so the crystal may be unstable against one.", "The hull is built from a list of measured and predicted phases of these elements, in the same method. Most of those were relaxed by a learned potential and then loosely by DFT, which in a few left the potential's cell as it was.", "In our tests the cohesive energies of 22 transition metals missed by 0.4 eV per atom on average, and a compound carries its elements' errors in proportion.", "The states at the Fermi level are averaged over about 0.1 eV.", "Our list of phases has no other structure of this formula, so none was compared.", "r²SCAN can give a metal moments that are too large, or that the real one lacks, and can choose the wrong order.", "r²SCAN's large moments on Mn made several metals' volumes over 5% too large in our tests."], "structure": {"cell": {"a": 3.197, "c": 6.599}, "sites": [["Zr", "1a", 0, 0, 0], ["Ti", "1b", 0, 0, 0.5], ["Mn", "2h", 0.5, 0.5, 0.2827]], "relaxed_in": "r²SCAN", "before_relaxation": {"source": "a calculated one from the Alexandria database", "space_group": "P4/mmm", "cell": {"a": 3.102, "c": 6.223}, "sites": [["Zr", "1a", 0, 0, 0], ["Ti", "1b", 0, 0, 0.5], ["Mn", "2h", 0.5, 0.5, 0.2693]]}}, "values": {"formation_energy_eV_per_atom": -0.062, "energy_above_hull_meV_per_atom": 66, "cohesive_energy_eV_per_atom": 4.27, "band_gap_eV": 0.0, "states_at_fermi_level_per_eV_per_atom": 1.13, "unenhanced_sommerfeld_coefficient_mJ_per_K2_per_mol_of_atoms": 2.66, "density_g_per_cm3": 6.13, "volume_Å3_per_atom": 16.87, "magnetic_order": "ferrimagnetic", "kind_of_order_is_decided_in_this_method": true, "net_moment_μB_per_formula_unit": 3.93, "dimensions_of_bonding": 3, "is_polar": false, "nearest_neighbours_Å": {"Ti–Mn": 2.68, "Zr–Mn": 2.93}, "neighbours": {"Zr": "8 Mn at 2.93 Å, 4 Zr at 3.20 Å and 2 Ti at 3.30 Å", "Ti": "8 Mn at 2.68 Å, 4 Ti at 3.20 Å and 2 Zr at 3.30 Å", "Mn": "4 Ti at 2.68 Å, 5 Mn (1 at 2.87 and 4 at 3.20 Å) and 4 Zr at 2.93 Å"}, "lowest_mixture_of_other_formulas": [{"formula": "ZrMn2", "space_group": "P6_3/mmc", "share_of_atoms": 0.75, "formation_energy_eV_per_atom": -0.171, "structure_is_from": "the Materials Project"}, {"formula": "Ti", "share_of_atoms": 0.25}], "energy_above_that_mixture_meV_per_atom": 66}, "notes_on_the_results": {"notes": ["The formation energy is relative to ω-Zr (lower in r²SCAN than its usual form), ω-Ti (lower in r²SCAN than its usual form) and antiferromagnetic δ-Mn (lower in r²SCAN than its usual form)."]}, "run_times": {"relaxation_and_ground_state": ["The learned potential PET-OMat, first guess at the structure, which DFT may not use (4 atoms): 8 s on 4 vCPUs (Intel Xeon).", "r²SCAN single point, 2 runs (4 atoms, spin-polarised): 16 s (144 k-points) and 20 s (648 k-points, light settings) on 4 vCPUs (Intel Xeon).", "r²SCAN relaxation, 2 runs (4 atoms, spin-polarised): 15 s (512 k-points, 4 steps) and 25 s (648 k-points, 8 steps) on 4 vCPUs (Intel Xeon).", "r²SCAN relaxation, 8 runs (spin-polarised): from 5 s (8 atoms, 256 k-points, 2 steps) to 43 s (8 atoms, 256 k-points, 9 steps) on 16 vCPUs, summing to 1.9 min.", "r²SCAN single point, 17 runs (spin-polarised): from 8 s (8 atoms, 64 k-points) to 68 s (8 atoms, 360 k-points, light settings) on 4 vCPUs (Intel Xeon), summing to 6.6 min.", "r²SCAN single point with band energies (4 atoms, 3,150 k-points, bands at 288 k-points, spin-polarised): 10 s on 16 vCPUs (AMD EPYC).", "Together these used 65 vCPU-minutes."]}}